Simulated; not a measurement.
{"formula": "La8Ir5Ag", "space_group": "I-4", "property": "plasma frequency and Fermi velocity", "method": {"name": "r²SCAN", "program": "The DFT code and BoltzTraP2 26.3.1", "known_error": "In our tests on 28 metals, its plasma frequencies missed the measured ones by 13% in the median and were mostly too high, most of all in the magnets Fe and FeSn, at 1.7 and 2.6 times the measured."}, "notes": ["BoltzTraP2 interpolated the bands from 1596 irreducible k-points. The sums over the Fermi surface are at 300 K, without spin–orbit coupling. The plasma frequency is Drude's, unscreened. All electrons are taken to have one mean free path λ, which isn't calculated. Correlations that make electrons heavier are left out."], "values": {"plasma_frequency_eV": 1.54, "rms_fermi_velocity_1e5_m_per_s": 3.32, "resistivity_times_mean_free_path_1e-16_ohm_m2": 75.8, "lowest_plasma_frequency_eV": 1.37, "highest_plasma_frequency_eV": 1.61, "resistivity_times_mean_free_path_along_best_axis_1e-16_ohm_m2": 71.7, "resistivity_times_mean_free_path_along_worst_axis_1e-16_ohm_m2": 85.6}, "structure": {"cell": {"a": 9.156, "c": 8.926}, "sites": [["La", "8g", 0.0555, 0.2999, 0.9257], ["La", "8g", 0.0634, 0.1806, 0.3249], ["Ir", "2a", 0, 0, 0], ["Ir", "8g", 0.1359, 0.2448, 0.6234], ["Ag", "2c", 0, 0.5, 0.25]], "relaxed_in": "r²SCAN", "starting_structure": "a calculated one from the Alexandria database"}, "ground_state": {"method": "r²SCAN", "program": "dft", "energy_above_hull_meV_per_atom": 9, "magnetic_order": "none"}, "notes_on_the_results": {"notes": ["The plasma frequency is 1.61 eV in the ab plane and 1.37 along c, with a root mean square of 1.54. On their own k-mesh, these sums have 0.22 states per eV and atom at the Fermi level.", "The resistivity times λ is 71.7 × 10⁻¹⁶ Ω m² in the ab plane and 85.6 along c, with a harmonic mean of 75.8."]}, "run_times": {"this_property": ["r²SCAN single point with band energies, 10 runs (14 atoms, 108 k-points): from 19 s (bands at 32 k-points) to 2.3 min (bands at 798 k-points) on 16 vCPUs (AMD EPYC), summing to 15 min.", "BoltzTraP2, band interpolation and Boltzmann transport, 5 runs (14 atoms, 7 bands): from 3 s (216 irreducible k-points) to 16 s (1,596 irreducible k-points) on 4 vCPUs (AMD EPYC), summing to 32 s.", "Together these used 4.1 vCPU-hours."]}}